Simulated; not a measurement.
{"formula": "BaCa2Pd2", "space_group": "C2/m", "property": "plasma frequency and Fermi velocity", "method": {"name": "r²SCAN", "program": "The DFT code and BoltzTraP2 26.3.1", "known_error": "In our tests on 28 metals, its plasma frequencies missed the measured ones by 13% in the median and were mostly too high, most of all in the magnets Fe and FeSn, at 1.7 and 2.6 times the measured."}, "notes": ["BoltzTraP2 interpolated the bands from 2880 irreducible k-points. The sums over the Fermi surface are at 300 K, without spin–orbit coupling. The plasma frequency is Drude's, unscreened. All electrons are taken to have one mean free path λ, which isn't calculated. Correlations that make electrons heavier are left out."], "structure": {"cell": {"a": 12.08, "b": 4.519, "c": 5.867, "beta": 104.57}, "sites": [["Ba", "2a", 0, 0, 0], ["Ca", "4i", 0.3351, 0, 0.3913], ["Pd", "4i", 0.2818, 0, 0.8745]], "relaxed_in": "r²SCAN", "starting_structure": "a calculated one from the Alexandria database"}, "values": {"plasma_frequency_eV": 2.93, "rms_fermi_velocity_1e5_m_per_s": 4.57, "resistivity_times_mean_free_path_1e-16_ohm_m2": 28.2, "lowest_plasma_frequency_eV": 2.81, "highest_plasma_frequency_eV": 3.11, "resistivity_times_mean_free_path_along_best_axis_1e-16_ohm_m2": 25.0, "resistivity_times_mean_free_path_along_worst_axis_1e-16_ohm_m2": 31.3}, "ground_state": {"method": "r²SCAN", "program": "dft", "energy_above_hull_meV_per_atom": 77, "magnetic_order": "none"}, "notes_on_the_results": {"notes": ["The plasma frequency is 3.11 eV at 4° from [10−1], 2.86 along b and 2.81 at 27° from the normal to the ab plane, with a root mean square of 2.93. On their own k-mesh, these sums have 0.49 states per eV and atom at the Fermi level.", "The resistivity times λ is 25.0 × 10⁻¹⁶ Ω m² at 18° from a, 28.9 at 18° from the normal to the ab plane and 31.3 along b, with a harmonic mean of 28.2."]}, "run_times": {"this_property": ["r²SCAN single point with band energies (5 atoms, 315 k-points, bands at 139 k-points): 19 s on 4 vCPUs (Intel Xeon).", "r²SCAN single point with band energies, 7 runs (5 atoms, 315 k-points): from 8 s (bands at 368 k-points) to 60 s (bands at 1,440 k-points) on 16 vCPUs, summing to 2.0 min.", "BoltzTraP2, band interpolation and Boltzmann transport, 4 runs (5 atoms, 3 bands): from 6 s (139 irreducible k-points) to 39 s (2,880 irreducible k-points) on 4 vCPUs (Intel Xeon), summing to 60 s.", "Together these used 37 vCPU-minutes."]}}